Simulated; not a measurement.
{"formula": "SrFe12O19", "space_group": "P6_3/mmc", "property": "a calculation that gave no result", "of": "the optical frequencies, with the atoms that move in each", "method": {"name": "lattice dynamics at Γ, starting from the crystal as relaxed in LDA", "program": "our DFT code", "in_general": "The harmonic frequencies at the zone centre of the primitive cell are calculated in the ground state's own method and magnetic order, for a metal or an insulator. They leave out the longitudinal shift, anharmonicity and the rest of the zone, so they can't show that a crystal is stable. Against 15 or more crystals' measurements, r²SCAN's and HSE06's highest frequency was typically 2 or 3% off, more if soft. Our DFT code gives the force constants, or VASP the forces on displaced atoms, from which our own scripts take them. The scripts impose the crystal's symmetry and the acoustic sum rule, and find the modes."}, "notes": ["Its times may leave out other runs that it had begun."], "structure": {"cell": {"a": 5.469, "c": 21.847}, "sites": [["Sr", "2c", "1/3", "2/3", 0.25], ["Fe", "2a", 0, 0, 0], ["Fe", "2b", 0, 0, 0.25], ["Fe", "4f", "1/3", "2/3", 0.5225], ["Fe", "4f", "1/3", "2/3", 0.6927], ["Fe", "12k", 0.1611, 0.3222, 0.1116], ["O", "4e", 0, 0, 0.1615], ["O", "4f", "1/3", "2/3", 0.063], ["O", "6h", 0.8156, 0.6312, 0.25], ["O", "12k", 0.151, 0.302, 0.5555], ["O", "12k", 0.4966, 0.9932, 0.153]], "relaxed_in": "LDA", "starting_structure": "a measured one from the Crystallography Open Database"}, "notes_on_the_results": {"notes": ["It was stopped before it finished."]}, "run_times": {"this_calculation": ["Our DFT code, LDA DFPT Γ-point phonons with their ground state, unfinished (64 atoms, 243 k-points, spin-polarised): 20 h on 32 vCPUs (AMD EPYC)."]}}